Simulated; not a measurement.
{"formula": "TaCl5", "space_group": "C2/m", "property": "relaxed structure and ground state", "method": {"name": "PBEsol", "program": "dft", "in_general": "The crystal is relaxed with density functional theory in a plane-wave PAW code, using PBEsol, a GGA functional, with spin. DFT starts from a learned potential's guess (PET-MAD or PET-OMat) where that lies near the starting structure, and from the starting structure too where the guess goes far. A few collinear magnetic orders are tried wherever a moment survives, and the relaxation keeps the starting symmetry unless such an order lowers it. All this is at 0 K, for perfectly ordered crystals, without zero-point energy, spin–orbit coupling, a Hubbard U or long-range dispersion forces."}, "values": {"volume_Å3_per_atom": 29.66, "density_g_per_cm3": 3.34, "formation_energy_eV_per_atom": -1.411, "band_gap_eV": 2.82, "least_direct_gap_eV": 2.83, "magnetic_order": "none"}, "structure": {"cell": {"a": 19.301, "b": 18.197, "c": 6.081, "beta": 90.55}, "sites": [["Ta", "4g", 0, 0.1077, 0], ["Ta", "8j", 0.1669, 0.3923, 0.4811], ["Cl", "4i", 0.0484, 0, 0.2159], ["Cl", "4i", 0.2846, 0, 0.7317], ["Cl", "4i", 0.3816, 0, 0.3063], ["Cl", "8j", 0.0529, 0.186, 0.2364], ["Cl", "8j", 0.0703, 0.4044, 0.2582], ["Cl", "8j", 0.0967, 0.0954, 0.7832], ["Cl", "8j", 0.114, 0.3141, 0.7144], ["Cl", "8j", 0.2199, 0.314, 0.248], ["Cl", "8j", 0.2364, 0.0954, 0.2961]], "relaxed_in": "PBEsol", "starting_structure": "a measured one from the Crystallography Open Database", "before_relaxation": {"space_group": "C2/m", "cell": {"a": 18.278, "b": 17.766, "c": 5.85, "beta": 90.62}, "sites": [["Ta", "4g", 0, 0.1106, 0], ["Ta", "8j", 0.1667, 0.3893, 0.4772], ["Cl", "4i", 0.052, 0, 0.225], ["Cl", "4i", 0.2806, 0, 0.7446], ["Cl", "4i", 0.3858, 0, 0.3014], ["Cl", "8j", 0.056, 0.1915, 0.2408], ["Cl", "8j", 0.0651, 0.4019, 0.244], ["Cl", "8j", 0.1021, 0.0974, 0.7735], ["Cl", "8j", 0.1109, 0.3089, 0.7155], ["Cl", "8j", 0.2226, 0.3087, 0.2389], ["Cl", "8j", 0.2316, 0.0976, 0.2893]]}}, "measured": ["Measured at 193 K: a = 18.278 Å, b = 17.766 Å, c = 5.850 Å and β = 90.62° (Rabe and Müller, Zeitschrift für Kristallographie - New Crystal Structures 215, 1, 2000; COD 8101222). The relaxed volume is 12.4% larger. In the measured cell, the relaxed fractional coordinates put every atom within 0.14 Å of its measured place."], "notes_on_the_results": {"notes": ["Relaxed TaCl₅: space group C2/m, 36 atoms in the primitive cell, 29.66 Å³ per atom, 3.34 g/cm³", "Neighbours: Ta1 and Ta2 have 6 Cl at 2.26 to 2.53 Å [TaCl₆ octahedron, uneven bonds, angles 79 to 102°]. Cl1, Cl2 and Cl3 have 2 Ta at 2.53 Å (101° apart). Cl4, Cl5, Cl6, Cl7, Cl8 and Cl9 have 1 Ta at 2.26 to 2.31 Å. The shortest Ta–Ta distance is 3.92 Å.", "The strongest bonds, judged by their lengths, form separate Ta₂Cl₁₀ groups, and the shortest contact between those is Cl–Cl at 3.80 Å.", "Formation energy: −1.411 eV per atom, from bcc Ta (space group Im-3m) and Cl₂ molecules.", "Magnetism: no moments survive from a start with parallel spins.", "Band gap (PBEsol): 2.82 eV, indirect, from Γ to the zone-boundary point k = (1, 0, 0). The least direct gap is 2.83 eV, at Γ. Here k is in the reciprocal axes of the conventional cell."]}, "run_times": {"this_calculation": ["The learned potential PET-MAD, first guess at the structure, which DFT may not use (36 atoms): 17 s on 4 vCPUs (AMD EPYC).", "PBEsol single point (36 atoms, 12 k-points, spin-polarised): 9 s on 16 vCPUs (AMD EPYC).", "PBEsol relaxation, 2 runs (36 atoms): 12 s (45 k-points, 2 steps) and 18 s (12 k-points, 11 steps) on 16 vCPUs (AMD EPYC).", "PBEsol single point with band energies, 2 runs (36 atoms, 12 k-points): 10 s (bands at 25 k-points) and 29 s (bands at 20 k-points) on 16 vCPUs.", "Together these used 22 vCPU-minutes."]}}